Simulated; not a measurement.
{"formula": "SrRuSn2", "space_group": "P2_1/m", "property": "Mössbauer parameters", "of": {"nucleus": "119Sn"}, "method": {"name": "r²SCAN", "program": "dft", "known_error": "In our tests its isomer shifts missed 27 measured ones by 0.12 mm/s on average, and its splittings were typically a quarter off, and too large for tin(II)."}, "notes": ["The parameters are for atoms at rest. Velocities are for the γ ray of 23.87 keV. The splitting has the sign of eQVzz, for the excited level's tabulated quadrupole moment Q of −132 mb (Stone, IAEA, INDC(NDS)-0833, 2021). A site's number counts its element's sites in the structure's order.", "The isomer shift is against CaSnO₃ or SnO₂, from the density at the nucleus by a straight line that is fitted to the measured shifts of 27 sites. How well it ranks similar crystals hasn't been tested.", "Spin–orbit coupling is left out, which can move the gradients at and beside Sn. In our tests it moved some heavy elements' by next to nothing, and Bi's in Bi₂Se₃ by over half.", "Where the asymmetry is near 1, the signs and Vzz's axis say little."], "values": {"sites": {"Sn1": {"isomer_shift_mm_per_s": 2.03, "quadrupole_splitting_mm_per_s": 1.37, "Vzz_1e21_V_per_m2": -15.0, "asymmetry": 0.82, "Vzz_axis": "at 23° to its shortest bond (to Ru)"}, "Sn2": {"isomer_shift_mm_per_s": 1.74, "quadrupole_splitting_mm_per_s": -0.92, "Vzz_1e21_V_per_m2": 11.0, "asymmetry": 0.25, "Vzz_axis": "at 65° to its shortest bond (to Ru)"}}, "mean_isomer_shift_mm_per_s": 1.89}, "structure": {"cell": {"a": 4.988, "b": 4.77, "c": 9.051, "beta": 105.22}, "sites": [["Sr", "2e", 0.0845, 0.25, 0.2072], ["Ru", "2e", 0.2286, 0.25, 0.6043], ["Sn", "2e", 0.4502, 0.25, 0.8962], ["Sn", "2e", 0.6905, 0.25, 0.4977]], "relaxed_in": "r²SCAN", "starting_structure": "a calculated one from the Alexandria database"}, "ground_state": {"method": "r²SCAN", "program": "dft", "energy_above_hull_meV_per_atom": 50, "magnetic_order": "none"}, "notes_on_the_results": {"notes": ["By Löwdin's projections, Sn1's valence shell holds 1.37 s and 2.78 p electrons, of which the p orbital along the axis of Vzz holds 0.99 electrons, and the two across it 0.90 each on average; Sn2's valence shell holds 1.29 s and 2.62 p electrons, of which the p orbital along the axis of Vzz holds 0.88 electrons, and the two across it 0.87 each on average. These counts move charge from anions to cations, so they compare only between sites with like neighbours, and to about 0.03 electron. In our tests an imbalance of under 0.2 electron followed the gradient poorly. In a few test crystals an s electron was worth about +3.6 mm/s of shift, and a p electron −0.4."]}, "run_times": {"this_property": ["r²SCAN single point with electric field gradients, 2 runs (8 atoms): 20 s (924 k-points) and 23 s (1,944 k-points) on 16 vCPUs (AMD EPYC).", "r²SCAN single point (8 atoms, 480 k-points): 16 s on 16 vCPUs (AMD EPYC).", "Together these used 16 vCPU-minutes."]}}